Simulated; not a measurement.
{"formula": "BaZrO3", "space_group": "R-3c", "property": "point defect", "of": {"defect": "Ba vacancy"}, "method": {"name": "r²SCAN supercell at one k-point, searched from several starting structures in PBEsol, corrected for its size, and set against HSE06's band edges", "program": "VASP 6.6.1, with our DFT code for the band edges and the permittivity, and pydefect 0.10.1 for the correction", "known_error": "This sort of defect wasn't checked systematically, but donors' levels deeper than 0.1 eV were 0.4 eV from measured ones on average, and anion vacancies' 0.6 eV, and localised holes were up to 0.8 eV too deep; formation energies were 0.5 eV off for Schottky and Frenkel pairs, nearly all in halides, and a like calculation of neutral oxygen vacancies was 0.8 eV off."}, "notes": ["Charges from +2 to −2 were calculated, in a supercell of 60 atoms whose images lie 10.3 Å apart. There, at one mean-value k-point, away from Γ, VASP relaxed 33 defect structures with PBEsol, and then, with r²SCAN, the best at each charge that the defect held. A relaxation stops, often at its first step in the second functional, once it is predicted to gain under 4 meV more in the first or 8 meV in the second, and that gain is counted. One that runs out of steps may have up to 50 meV left. The size correction (after Kumagai and Oba) uses a static permittivity of 53 to 54 by axis.", "At a charge of 0 or above, the vacancy's holes can bond the anions around it in many ways. So further starting structures brought those anions together, or moved one towards the empty site. The most promising new structures, if any, were also relaxed in r²SCAN, and count where it finds them clearly lower. A still lower one isn't ruled out.", "The remaining notes are on the crystal's structure and ground state.", "The gap in r²SCAN is typically 20 to 30% too narrow, by our tests."], "caution": "Some of these results are doubtful; see the notes after them.", "structure": {"cell": {"a": 5.947, "c": 14.564}, "sites": [["Ba", "6a", 0, 0, 0.25], ["Zr", "6b", 0, 0, 0], ["O", "18e", 0.4921, 0, 0.25]], "relaxed_in": "r²SCAN", "starting_structure": "a calculated one from the Open Quantum Materials Database"}, "values": {"host_band_gap_eV": 4.7, "stable_charges": null, "transition_levels": [{"charges": "0/-1", "above_valence_band_eV": null, "below_conduction_band_eV": null}, {"charges": "-1/-2", "above_valence_band_eV": 0.65, "below_conduction_band_eV": 4.06, "kind": "hole localised at the defect"}], "formation_energy_with_fermi_level_at_valence_band_top_eV": {"+2": 3.28, "0": null, "-1": 4.42, "-2": 5.06}, "formation_energy_with_fermi_level_in_mid_gap_eV": 0.36, "growth_for_these_energies": {"favours_the_defect": "most", "chemical_potentials_from_elements_at_0_K_eV": {"Ba": -5.65}, "in_equilibrium_with": ["O₂ gas at 1000 K and 1 bar", "solid ZrO₂ from the Materials Project"]}, "opposite_growth": {"chemical_potentials_from_elements_at_0_K_eV": {"Ba": 0.0}, "in_equilibrium_with": ["elemental Ba"], "adds_to_formation_energy_eV": 5.65}, "unpaired_electrons": {"-1": 1, "-2": 0}, "capture_of_a_carrier": {"charge_before": -1, "captures": "electron", "zero_phonon_line_eV": 4.06, "relaxation_energy_eV": 1.0, "mean_phonon_energy_meV": 52, "huang_rhys_factor": 19.0, "classical_barrier_to_nonradiative_capture_eV": 2.35, "emission_peak_if_radiative_eV": 3.06, "emission_width_at_300_K_eV": 0.61}}, "ground_state": {"method": "r²SCAN", "program": "our DFT code", "energy_above_hull_meV_per_atom": 0, "magnetic_order": "none"}, "notes_on_the_results": {"notes": ["Aligned by the mean electrostatic potential, HSE06's valence-band top lies 0.72 eV below r²SCAN's, and its conduction-band bottom 0.29 eV above r²SCAN's, whose gap is 3.69 eV with the supercell's settings. Unless it is said below, a deep level stays put while those edges move, so its depth changes by that edge's shift.", "At the level (−1/−2) the hole is localised on a single O (one with 4 Ba and 2 Zr neighbours). Its energy is taken from the orbital that it empties, in the distorted cell with that orbital filled, since r²SCAN would spread it out, and moves with the valence-band top from r²SCAN to HSE06.", "At a charge of −2, its 12 nearest O (at first 2.93 to 3.02 Å away) move about 0.1 Å outwards. At a charge of +2, one O atom nearby moves 2.0 Å towards the site, and then has 2 O at 1.49 Å. At a charge of −1 the defect has the localised hole. 67% of its orbital is on one O, with 13% in all on two more O nearby. The first O's 2 bonds to Zr, of 2.12 Å, lengthen by 0.11 Å, and its 4 bonds to Ba, of 2.93 to 3.01 Å, lengthen by between 0.00 and 0.08 Å.", "At a charge of 0 it or the atoms near it can rearrange, but the best such structure that was found misses being stable by 0.39 eV where it comes nearest: one O atom nearby moves 1.5 Å, and then has 1 O at 1.51 Å.", "At a charge of −1 the defect can capture an electron from the conduction-band bottom, which frees 4.06 eV. The atoms then move, by 2.5 amu^½ Å in mass-weighted distance, and give 1.00 eV to phonons, so the emission peaks at 3.06 eV. Of that relaxation, 0.38 eV is the correction for the cell's size, mostly for the ions' polarisation beyond it. The motion and its forces are only those within the cell. By the forces that set off that motion, the phonons' mean energy is 52 meV, and so the Huang–Rhys factor is 19. That makes the band 0.54 eV wide at half its height in the cold, and 0.61 eV at 300 K. The two states' parabolas cross 2.3 eV up, which is the classical barrier to capture without light. Any error in HSE06's gap passes into these energies. Stiff modes rule the phonons' mean energy, so the Huang–Rhys factor is a lower bound. In our tests in GaN, this method's emission peaks were 0.15 to 0.9 eV too low.", "These further numbers aren't settled. A state at a charge of +1 isn't counted, since this method can't put a further, loosely held hole on the same footing as the trapped first one. If it is counted, then by r²SCAN's own states, at +2, +1, 0 and −2, without the trapped one, (+2/+1) lies 0.37 eV above the valence-band top, and (+1/−2) lies 0.47 eV above the valence-band top.", "With the Fermi level at the valence-band top, Zr on Ba's site and a distant vacancy of Zr together cost 2.2 eV less, so there this vacancy may turn into such a pair. By this method a hole also traps itself in the perfect crystal, by 0.37 eV, so no more than the rest of its depth binds it to the defect. Whether a charge more positive than 0 is stable isn't known, since that turns on an energy that this method can't give.", "These numbers aren't settled, and are only for information. The charges that came out stable are +2, −1 and −2. With the Fermi level at the valence-band top, the formation energy came out at 4.41 eV or less at a charge of 0. A bound isn't a run's energy, but that of the next charge with a weakly bound carrier added. Counted from the valence-band top, the runs put the level (+2/−1) at 0.38 eV.", "O₂ is taken as no richer than at 1000 K and 1 bar, and all else is at 0 K. With the Fermi level less than 2.17 eV below the conduction-band bottom its energy is below zero, so it would form until it had pushed the Fermi level back.", "Only the nearest neighbours are listed, so longer bonds may be left out. HSE06 often makes so wide a gap too narrow, by a few tenths of an eV or, in the widest, by over 2 eV, so levels may lie further from one edge or both than is given, and one just inside the true gap may be missed. The edges' error also passes into the formation energies of charged states, and of those with a shallow or localised carrier.", "The remaining notes are on the crystal's structure and ground state.", "The crystal's structure is within 0.1 Å of space group Pm-3m."]}, "run_times": {"this_property": ["Our DFT code, r²SCAN single point, 2 runs (10 atoms): 6 s (4×4×4 k-mesh) and 10 s (7×7×7 k-mesh) on 4 vCPUs (AMD EPYC).", "Our DFT code, HSE06 single point (10 atoms, 50 k-points): 11 s on 16 vCPUs (AMD EPYC).", "Our DFT code, r²SCAN single point with band energies (10 atoms, 5×5×5 k-mesh, bands at 4 k-points): 7 s on 4 vCPUs (AMD EPYC).", "Our DFT code, r²SCAN DFPT Γ-point phonons, permittivity and Born charges with their ground state (10 atoms, 4×4×4 k-mesh, further k-points of its own for the field's response): 14 s on 16 vCPUs (AMD EPYC).", "pydefect, finite-size charge corrections, 36 runs: 2 to 3 s each on 4 vCPUs (AMD EPYC), summing to 80 s.", "Its runs, timed or not, include those on the perfect crystal, and any on an element, but not those behind its hull of competing phases."]}}